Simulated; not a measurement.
{"formula": "Tl2SiS3", "space_group": "P-1", "property": "band gap", "method": {"name": "HSE06, without phonons or spin–orbit coupling, but for the values that name the coupling", "program": "dft", "known_error": "In our tests on 150 semiconductors to which it gave 1 to 4 eV, HSE06 missed the measured gap by 0.3 eV on average, and was up to about 1 eV too narrow in ionic ones."}, "notes": ["HSE06's band edges were sought on its k-mesh, at points where the ground state's bands lie at or near their edges, and where its own levels pointed to a narrower gap. So a place that symmetry doesn't fix is usually taken from those bands, and is only rough.", "The change that spin–orbit coupling makes to the gap is from HSE06 made self-consistent with it.", "In our tests on 16 gaps under 4 eV, HSE06 with the coupling was 0.2 eV narrower than measured on average, and it can be 1 eV narrower in an ionic crystal.", "Coordinates of k are in the reciprocal axes of the conventional cell."], "caution": "The crystal's structure or ground state is in some doubt; see the notes after the results.", "values": {"band_gap_eV": 2.64, "gap_type": "indirect", "valence_top_at": "near k = (0.38, 0.59, 0.01)", "conduction_bottom_at": "near k = (0.18, −0.1, 0.38)", "least_direct_gap_eV": 2.77, "least_direct_gap_at": "near k = (0.35, 0.61, 0.05)", "band_gap_with_spin_orbit_eV": 2.52, "least_direct_gap_with_spin_orbit_eV": 2.61}, "measured": ["Measured: band gap 2.6 eV."], "structure": {"cell": {"a": 6.549, "b": 6.681, "c": 8.328, "alpha": 68.2, "beta": 90.86, "gamma": 68.52}, "sites": [["Tl", "2i", 0.0592, 0.1115, 0.1713], ["Tl", "2i", 0.3112, 0.2574, 0.6098], ["Si", "2i", 0.4538, 0.4318, 0.1789], ["S", "2i", 0.1277, 0.5076, 0.2269], ["S", "2i", 0.2996, 0.7474, 0.5977], ["S", "2i", 0.479, 0.7511, 0.9962]], "relaxed_in": "r²SCAN+rVV10", "starting_structure": "a calculated one from the Materials Project"}, "ground_state": {"method": "r²SCAN+rVV10", "program": "dft", "energy_above_hull_meV_per_atom": 0, "band_gap_eV": 2.24, "band_gap_with_spin_orbit_eV": 2.11, "magnetic_order": "none"}, "notes_on_the_results": {"notes": ["The remaining notes are on the crystal's structure and ground state.", "Learned potentials relaxed some other structures of this formula and put them higher, and DFT didn't calculate them, so one may still be lower."]}, "run_times": {"this_property": ["HSE06 single point with band energies, 2 runs (12 atoms): 18 s (12 k-points, bands at 5 k-points) and 26 s (36 k-points, bands at 8 k-points) on 16 vCPUs (AMD EPYC).", "HSE06+SOC single point with band energies (12 atoms, 12 k-points, bands at 5 k-points): 1.9 min on 16 vCPUs (AMD EPYC).", "Together these used 41 vCPU-minutes."]}}